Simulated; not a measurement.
{"material": "amorphous SiO₂/largely crystalline HfO₂ with an oxide layer of 50% Ba and 50% Ca", "family": "dipole layers between amorphous silica and largely crystalline hafnia", "design": {"dopant": "Ca", "codopant": "Ba", "share": 50}, "added_cations_1e14_per_cm2": {"Ba": 3.63, "Ca": 3.63}, "method": "Learned potentials made this structure. NEP89 quenched the two films, and PET-MAD relaxed them, and then, with every mass set to 25 u, melted the middle of the stack at 5000 K, held it at 3200 K for 4.5 ps, cooled it to 1400 K in 9 ps and then to 100 K, and relaxed it. r²SCAN at 500 eV (PAW, Γ point, dipole correction) then relaxed it for up to 12 steps, towards 0.12 eV/Å. Atoms tagged 0 stayed where the potentials put them, and those tagged 2 moved as one body. The undoped stacks' and crystalline oxides' values were calculated beforehand in the DFT code, with the same PAW files. A threshold shift is the vacuum step of a blank, which is the same stack with a layer of HfO₂, less this stack's.", "check_against_measurements": "This method missed its check: for six elements, differences between mean shifts were 0.32 V off, where 0.25 was allowed and predicting no change gives 0.44. That supports a large change's direction, and not its size. The other quantities are unchecked. No measured shift was compared for Ba. No measured shift was compared for Ca.", "limits": "There is no silicon channel, gate metal or fixed charge, and the layer was put at the interface by hand. The potentials have no explicit long-range electrostatics. PET-MAD's energies favour large dipoles more than r²SCAN's do, so it probably exaggerates differences between layers. The slab's free faces can set its gap. The melt's height is fixed by an assumed volume for each oxide, which the added thickness mostly repeats.", "note": "This is one small glass. Its step scatters from glass to glass by 0.6 to 1.2 V, depending on the layer, so only the mean of many is a prediction. A state's shares are as the DFT code divides it among the atoms, and another division would give other shares.", "zero_of_the_shifts": "The blank only adds HfO₂ to HfO₂, which should shift nothing, yet its vacuum step lies 0.26 ± 0.05 V from that of the stack with no layer, for an unknown cause. So the zero of these shifts is unsure by about that much, and those from the blank were mostly more negative than the measured ones.", "threshold_shift_of_all_cells_V": {"mean": -1.093, "standard_error": 0.077, "cells": 128, "mean_from_the_stack_with_no_layer": -0.828}, "r2SCAN": {"vacuum_step_hafnia_less_silica_eV": -0.451, "slab_gap_eV": 4.506, "highest_filled_state_shares": {"O": 0.94, "Si": 0.04, "Hf": 0.0, "Ba": 0.02, "Ca": 0.01}, "lowest_empty_state_shares": {"O": 0.51, "Si": 0.03, "Hf": 0.35, "Ba": 0.08, "Ca": 0.04}, "threshold_shift_V": -1.493, "largest_force_left_eV_per_angstrom": 1.658, "dopants": {"Ba": {"effective_coordination_number": 5.45, "oxygen_bond_angstrom": 2.725, "share_of_its_oxygens_on_Si": 0.79, "share_of_its_oxygens_on_Hf": 0.37}, "Ca": {"effective_coordination_number": 4.6, "oxygen_bond_angstrom": 2.34, "share_of_its_oxygens_on_Si": 0.78, "share_of_its_oxygens_on_Hf": 0.33}}, "Si_O_Si_bridges": 40, "oxygens_on_one_Si": 16, "O_O_bonds": 0}, "structure_from_the_learned_potentials": {"cell_angstrom": [10.5, 10.5, 29.0], "elements": "O O O O O Si Si O Si Si Si Si O O O O O O Si O O O Si O Si Si O Si Si O O O O O O Si O O O O Si O O O O Si Si Si O O O Si Si Si O O O O O O O Si O O O Si O O Si Si O O Hf Hf O Hf Hf O Hf O O O O O Hf O O O O Hf O O Hf Hf Hf Hf Hf O Hf O O Hf Hf O O O O O O O O Hf O O Hf O Hf O O O O O Hf O O Hf O O O O O Hf O O O O Hf O Hf O O O Hf O O O Ba Ca O Ca O Ca O Ba Ba Ba O Ca O O", "tags": "1110001010101101001111000100110001011100111010110101001111011100011100002121211222111211111221211111222121112222222222212111111221222111211212221111111111111111", "positions_angstrom": [[7.777, 0.824, 9.91], [1.114, 7.949, 9.476], [9.354, 9.398, 10.427], [3.056, 2.138, 5.218], [9.836, 2.84, 7.511], [6.588, 8.017, 8.468], [8.758, 9.008, 11.919], [6.633, 6.939, 7.264], [2.687, 8.24, 9.282], [5.746, 5.693, 6.776], [5.178, 2.524, 11.435], [9.728, 3.36, 5.957], [0.694, 3.137, 11.989], [3.628, 0.94, 14.121], [7.892, 8.933, 8.313], [1.968, 0.907, 11.896], [4.562, 0.267, 6.386], [6.863, 2.815, 7.451], [6.51, 6.93, 11.433], [9.232, 1.607, 12.07], [9.055, 3.908, 13.326], [6.354, 7.267, 9.836], [1.737, 2.535, 6.052], [1.404, 1.349, 7.128], [3.181, 6.99, 6.631], [0.686, 6.416, 9.962], [0.522, 5.616, 8.46], [4.098, 9.515, 7.252], [0.53, 6.168, 16.401], [3.29, 9.376, 12.701], [2.936, 9.624, 8.404], [5.341, 8.984, 8.141], [10.031, 4.957, 6.082], [0.513, 6.695, 17.99], [1.696, 6.51, 6.23], [1.476, 2.127, 10.915], [3.512, 8.042, 10.616], [3.112, 6.768, 13.16], [3.284, 7.019, 8.266], [5.412, 4.876, 8.137], [3.418, 0.473, 12.569], [0.468, 1.698, 9.659], [6.717, 5.393, 11.665], [1.871, 3.975, 6.82], [4.558, 1.005, 11.549], [6.883, 3.196, 5.856], [10.008, 2.652, 13.117], [3.818, 0.132, 15.64], [3.531, 8.483, 6.129], [0.149, 2.013, 14.431], [0.426, 2.668, 5.096], [3.768, 7.894, 12.239], [5.512, 3.273, 8.251], [0.095, 1.511, 8.084], [9.886, 6.199, 10.799], [7.876, 7.663, 11.892], [2.005, 5.735, 10.577], [4.463, 3.563, 12.358], [6.562, 4.777, 5.727], [6.752, 2.244, 11.876], [7.589, 10.137, 12.254], [8.628, 10.109, 9.169], [9.449, 0.382, 7.986], [4.343, 6.039, 6.051], [8.344, 2.953, 5.249], [7.799, 1.056, 11.555], [5.421, 2.963, 9.808], [5.377, 7.698, 12.299], [0.892, 5.282, 6.922], [4.426, 1.811, 6.009], [4.299, 2.592, 7.432], [5.72, 2.302, 5.161], [7.41, 1.773, 23.474], [0.376, 2.766, 19.8], [2.158, 0.629, 23.893], [0.438, 8.083, 19.725], [3.91, 1.78, 23.473], [5.663, 9.434, 20.178], [9.124, 0.195, 18.641], [2.155, 5.883, 23.901], [0.407, 3.033, 21.895], [9.158, 8.323, 23.843], [5.627, 6.929, 19.856], [3.922, 1.409, 18.392], [3.952, 2.795, 19.816], [5.662, 0.629, 23.897], [7.408, 4.09, 18.131], [5.507, 5.317, 16.304], [2.076, 1.662, 19.973], [7.386, 2.803, 19.736], [9.131, 1.628, 20.057], [0.405, 5.558, 22.087], [3.905, 7.033, 23.471], [2.189, 0.244, 18.5], [9.158, 9.69, 22.364], [5.639, 5.473, 18.295], [7.387, 8.012, 19.705], [5.698, 4.173, 20.169], [9.062, 5.4, 18.453], [0.363, 9.463, 18.226], [9.155, 5.881, 23.904], [0.407, 1.776, 23.474], [5.659, 9.694, 22.368], [2.432, 0.709, 16.41], [5.657, 5.885, 23.9], [2.126, 9.439, 20.199], [5.741, 1.628, 19.989], [3.881, 4.13, 18.304], [7.41, 0.308, 22.076], [5.657, 3.071, 23.848], [9.158, 3.068, 23.856], [2.157, 9.697, 22.365], [2.154, 8.324, 23.837], [0.407, 8.284, 21.884], [7.408, 7.03, 23.473], [0.407, 0.311, 22.078], [9.157, 4.44, 22.382], [7.417, 3.031, 21.895], [5.654, 8.325, 23.843], [3.884, 9.446, 18.278], [3.908, 8.285, 21.885], [3.834, 6.686, 18.07], [2.257, 5.374, 18.597], [2.137, 6.904, 19.964], [0.49, 4.114, 18.327], [5.646, 0.233, 18.452], [0.287, 1.46, 18.082], [7.412, 8.28, 21.887], [3.906, 5.557, 22.088], [3.608, 9.058, 15.429], [3.911, 0.311, 22.081], [5.658, 4.445, 22.379], [2.159, 3.07, 23.848], [7.459, 1.425, 18.082], [2.182, 4.17, 20.273], [9.112, 4.185, 20.173], [0.406, 7.032, 23.47], [9.235, 6.916, 19.859], [3.915, 8.06, 19.716], [9.156, 0.624, 23.894], [9.183, 9.43, 20.236], [7.409, 5.557, 22.087], [2.155, 4.444, 22.377], [3.909, 3.033, 21.891], [7.455, 9.43, 18.265], [0.563, 7.259, 15.265], [0.998, 9.667, 14.606], [2.592, 4.693, 12.434], [9.625, 5.315, 16.379], [3.777, 6.823, 15.652], [7.435, 6.61, 18.156], [1.049, 2.791, 16.358], [5.232, 0.613, 16.307], [6.459, 3.055, 15.757], [8.95, 6.355, 13.903], [8.508, 4.165, 10.566], [2.663, 2.955, 10.3], [3.067, 4.636, 9.091], [1.904, 5.247, 16.384], [9.827, 8.798, 13.039]]}, "structure_after_r2SCAN": {"cell_angstrom": [10.5, 10.5, 29.0], "elements": "O O O O O Si Si O Si Si Si Si O O O O O O Si O O O Si O Si Si O Si Si O O O O O O Si O O O O Si O O O O Si Si Si O O O Si Si Si O O O O O O O Si O O O Si O O Si Si O O Hf Hf O Hf Hf O Hf O O O O O Hf O O O O Hf O O Hf Hf Hf Hf Hf O Hf O O Hf Hf O O O O O O O O Hf O O Hf O Hf O O O O O Hf O O Hf O O O O O Hf O O O O Hf O Hf O O O Hf O O O Ba Ca O Ca O Ca O Ba Ba Ba O Ca O O", "tags": "1110001010101101001111000100110001011100111010110101001111011100011100002121211222111211111221211111222121112222222222212111111221222111211212221111111111111111", "positions_angstrom": [[7.594, 0.802, 9.848], [1.102, 7.99, 9.456], [9.36, 9.573, 10.463], [3.056, 2.138, 5.218], [9.836, 2.84, 7.511], [6.588, 8.017, 8.468], [8.855, 9.226, 11.997], [6.633, 6.939, 7.264], [2.663, 8.234, 9.234], [5.746, 5.693, 6.776], [5.061, 2.629, 11.346], [9.728, 3.36, 5.957], [0.641, 3.339, 11.809], [3.94, 0.934, 13.664], [7.892, 8.933, 8.313], [2.004, 1.241, 11.753], [4.562, 0.267, 6.386], [6.863, 2.815, 7.451], [6.57, 7.251, 11.498], [9.098, 1.876, 11.74], [8.916, 4.021, 13.115], [6.454, 7.205, 9.84], [1.737, 2.535, 6.052], [1.404, 1.349, 7.128], [3.181, 6.99, 6.631], [0.567, 6.456, 9.893], [0.522, 5.616, 8.46], [4.098, 9.515, 7.252], [0.859, 5.604, 15.603], [3.07, 9.508, 12.281], [2.936, 9.624, 8.404], [5.341, 8.984, 8.141], [10.031, 4.957, 6.082], [1.022, 6.367, 17.069], [1.696, 6.51, 6.23], [1.505, 2.41, 10.702], [3.618, 7.885, 10.477], [3.421, 6.886, 12.961], [3.284, 7.019, 8.266], [5.412, 4.876, 8.137], [3.375, 0.591, 12.224], [0.462, 1.737, 9.635], [6.516, 5.765, 12.055], [1.871, 3.975, 6.82], [4.46, 1.128, 11.154], [6.883, 3.196, 5.856], [9.929, 2.811, 12.829], [4.264, -0.049, 15.018], [3.531, 8.483, 6.129], [-0.045, 2.096, 14.147], [0.426, 2.668, 5.096], [3.89, 8.115, 12.07], [5.512, 3.273, 8.251], [0.095, 1.511, 8.084], [9.627, 6.371, 10.494], [7.986, 7.863, 11.953], [1.752, 5.878, 10.802], [4.243, 3.76, 12.077], [6.562, 4.777, 5.727], [6.578, 2.274, 11.941], [7.665, 10.345, 12.33], [8.584, 10.149, 9.156], [9.449, 0.382, 7.986], [4.343, 6.039, 6.051], [8.344, 2.953, 5.249], [7.688, 1.172, 11.45], [5.544, 3.128, 9.829], [5.503, 8.33, 12.099], [0.892, 5.282, 6.922], [4.426, 1.811, 6.009], [4.299, 2.592, 7.432], [5.72, 2.302, 5.161], [7.9, 1.46, 22.756], [0.859, 2.452, 19.113], [2.647, 0.317, 23.175], [0.922, 7.771, 18.998], [4.399, 1.467, 22.756], [6.16, 9.109, 19.452], [9.598, -0.096, 17.944], [2.644, 5.57, 23.183], [0.896, 2.72, 21.177], [9.647, 8.01, 23.125], [6.119, 6.617, 19.098], [4.377, 1.095, 17.738], [4.439, 2.525, 19.103], [6.151, 0.317, 23.179], [7.864, 3.798, 17.487], [6.199, 5.183, 15.59], [2.554, 1.373, 19.329], [7.858, 2.476, 19.059], [9.607, 1.309, 19.372], [0.894, 5.246, 21.369], [4.394, 6.72, 22.753], [2.671, -0.045, 17.877], [9.647, 9.378, 21.647], [6.137, 5.163, 17.588], [7.88, 7.726, 18.986], [6.168, 3.862, 19.471], [9.535, 5.053, 17.812], [0.825, 9.124, 17.475], [9.644, 5.568, 23.186], [0.896, 1.463, 22.756], [6.148, 9.382, 21.65], [2.833, 0.346, 15.817], [6.146, 5.573, 23.183], [2.603, 9.11, 19.486], [6.222, 1.319, 19.282], [4.389, 3.838, 17.542], [7.899, -0.005, 21.358], [6.146, 2.759, 23.13], [9.648, 2.755, 23.139], [2.646, 9.384, 21.647], [2.643, 8.012, 23.119], [0.896, 7.972, 21.166], [7.897, 6.718, 22.755], [0.896, -0.001, 21.361], [9.646, 4.128, 21.664], [7.906, 2.718, 21.177], [6.143, 8.013, 23.125], [4.372, 9.13, 17.565], [4.397, 7.972, 21.167], [4.316, 6.378, 17.3], [2.732, 5.054, 17.822], [2.593, 6.586, 19.162], [0.979, 3.814, 17.649], [6.125, -0.057, 17.75], [0.776, 1.129, 17.446], [7.901, 7.967, 21.169], [4.396, 5.245, 21.37], [4.168, 8.886, 14.692], [4.4, -0.002, 21.363], [6.147, 4.133, 21.661], [2.648, 2.758, 23.131], [7.957, 1.127, 17.381], [2.705, 3.895, 19.53], [9.602, 3.852, 19.488], [0.895, 6.72, 22.753], [9.762, 6.603, 19.139], [4.398, 7.742, 18.987], [9.645, 0.312, 23.177], [9.66, 9.116, 19.506], [7.899, 5.244, 21.369], [2.644, 4.131, 21.66], [4.398, 2.72, 21.174], [7.939, 9.119, 17.524], [0.736, 6.403, 14.215], [1.372, 8.891, 14.501], [2.191, 5.019, 12.79], [9.948, 4.807, 15.798], [4.535, 6.675, 14.98], [7.961, 6.334, 17.431], [1.478, 2.394, 15.681], [5.69, 0.397, 15.666], [7.269, 2.672, 15.051], [8.501, 6.3, 14.103], [8.211, 4.449, 10.547], [2.606, 3.231, 9.964], [3.674, 5.115, 10.001], [2.242, 4.705, 15.491], [9.917, 9.062, 13.131]]}, "run_times": ["melt and quench of 2 cells with the learned potential PET-MAD, 64 runs (160 atoms): 1,966 to 6,242 s each on 4 vCPUs (AMD EPYC, Intel Xeon).", "r²SCAN relaxation, 128 runs (160 atoms): 118 to 1,112 s each on 16 vCPUs (AMD EPYC, Intel Xeon).", "HSE06 single point, 4 runs (160 atoms): 519 to 1,405 s each on 16 vCPUs (AMD EPYC, Intel Xeon)."]}